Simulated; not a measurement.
{"formula": "Fe5Rh6Ge", "space_group": "P2/m", "property": "orbital make-up of the electronic states", "method": {"name": "r²SCAN, with Löwdin's projections of the states", "program": "our DFT code", "known_error": "In our tests on 61 crystals, our DFT code and VASP agreed within 0.05 eV on a centre and 1 point on a share nine times in ten, but another choice of orbitals often changes a share by 10 to 60% of itself, and typically moves a centre by 0.1 eV, or by 0.3 for an early metal's d and 0.7 for a metal's p."}, "notes": ["Our DFT code projects the states on free atoms' orbitals, made orthogonal by Löwdin's method, and our own script averages over energy, so counts and shares are approximate.", "A shell's centre is the mean energy of the middle 80% of its filled states, over all its element's atoms, and its marks are the means around their 10% and 90% points. Its count includes its share of the bonds, so a formally empty shell has one too.", "Energies are from the Fermi level, and states are counted down to −12 eV, or −17 for Ge 4s and Ge 4p. A shell may have gaps between its marks, so its centre is a mean and needn't be a level. Weight in a distant band can pull a mark far out, and the centre too.", "Densities of states are of both spins, and are converged to about 5%, except beside narrow peaks and in dips. Those at the Fermi level are averaged over about 0.1 eV, so beside a steep edge they take in its tail.", "The rest of the states lies in shells that aren't named, such as most elements' outer s, or in no orbital, as between the atoms. Most metals' empty p shells aren't projected on, so their neighbours' counts and shares take in part of that weight.", "The remaining notes are on the crystal's structure and ground state.", "r²SCAN puts the magnetic metals Cr, Fe and Co too low in energy beside many of their compounds, so one that has been made can seem unstable, most of all where that element is among its competing phases.", "r²SCAN can give a metal moments that are too large, or that the real one lacks, and can choose the wrong order."], "caution": "The crystal's structure or ground state is in some doubt; see the notes after the results.", "values": {"filled_shells": {"Fe 3d": {"electrons_per_atom": 6.4, "centre_eV": -3.87, "lower_mark_eV": -5.7, "upper_mark_eV": -1.4}, "Rh 4d": {"electrons_per_atom": 8.4, "centre_eV": -3.15, "lower_mark_eV": -5.5, "upper_mark_eV": -1.3}, "Ge 4s": {"electrons_per_atom": 1.4, "centre_eV": -10.1, "lower_mark_eV": -11.1, "upper_mark_eV": -3.8}, "Ge 4p": {"electrons_per_atom": 2.9, "centre_eV": -4.87, "lower_mark_eV": -6.9, "upper_mark_eV": -1.5}}, "states_at_the_fermi_level_per_eV_per_atom": 0.31, "mean_states_per_eV_per_atom_in_ranges_from_the_fermi_level": {"−1.5 to 0 eV": 0.67, "−0.3 to 0 eV": 0.37, "0 to 0.3 eV": 0.54, "0 to 1.5 eV": 1.05}, "shares_at_the_fermi_level_percent": {"Fe 3d": 57, "Rh 4d": 25, "Ge 4p": 4, "Ge 4s": 1, "the rest": 13}, "states_at_the_fermi_level_per_eV_per_atom_of_its_element": {"Fe 3d": 0.43, "Rh 4d": 0.16, "Ge 4s": 0.021, "Ge 4p": 0.15}}, "structure": {"cell": {"a": 4.298, "b": 5.815, "c": 6.657, "beta": 104.69}, "sites": [["Fe", "1a", 0, 0, 0], ["Fe", "2m", 0.3561, 0, 0.6562], ["Fe", "2n", 0.3565, 0.5, 0.6538], ["Rh", "2j", 0.5, 0.2504, 0], ["Rh", "4o", 0.1323, 0.2508, 0.3215], ["Ge", "1b", 0, 0.5, 0]], "relaxed_in": "r²SCAN", "starting_structure": "a calculated one from the Alexandria database"}, "ground_state": {"method": "r²SCAN", "program": "our DFT code", "energy_above_hull_meV_per_atom": 5, "magnetic_order": "ferromagnetic"}, "notes_on_the_results": {"notes": ["Within 1.5 eV of the Fermi level the density of states, per eV and atom and averaged over about 0.1 eV, is highest (1.27) at +1.25 eV. Within 1.5 eV of the Fermi level it is lowest (0.25) at −0.70 eV.", "The remaining notes are on the crystal's structure and ground state.", "The ground state leaves out spin–orbit coupling, which is strong on Rh, and can change or remove the moments, and with them the order and any gap."]}, "run_times": {"this_property": ["Our DFT code, r²SCAN single point with density of states (12 atoms, 324 k-points, 1,920-point k-mesh for the density of states, spin-polarised): 2.2 min on 16 vCPUs (AMD EPYC)."]}}